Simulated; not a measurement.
{"formula": "ZnSiN2", "space_group": "Pna2_1", "property": "relaxed structure and ground state", "method": {"name": "LDA", "program": "dft", "in_general": "The crystal is relaxed with density functional theory in a plane-wave PAW code, using LDA, the local density approximation, with spin. DFT starts from a learned potential's guess (PET-MAD or PET-OMat) where that lies near the starting structure, and from the starting structure too where the guess goes far. A few collinear magnetic orders are tried wherever a moment survives, and the relaxation keeps the starting symmetry unless such an order lowers it. All this is at 0 K, for perfectly ordered crystals, without zero-point energy, spin–orbit coupling, a Hubbard U or long-range dispersion forces.", "caveats": ["Its PAW files were made for PBE, and in tests two programs' LDA formation energies typically differed by 0.01 eV per atom, and by 0.02 in oxides."]}, "structure": {"cell": {"a": 5.195, "b": 6.171, "c": 4.983}, "sites": [["Zn", "4a", 0.0841, 0.1246, 0], ["Si", "4a", 0.074, 0.6251, -0.0003], ["N", "4a", 0.0578, 0.601, 0.3474], ["N", "4a", 0.1056, 0.1497, 0.4019]], "relaxed_in": "LDA", "starting_structure": "a calculated one from the Materials Project", "before_relaxation": {"space_group": "Pna2_1", "cell": {"a": 5.239, "b": 6.252, "c": 5.025}, "sites": [["Zn", "4a", 0.0835, 0.1244, 0], ["Si", "4a", 0.0727, 0.6251, 0.0006], ["N", "4a", 0.0557, 0.5985, 0.3462], ["N", "4a", 0.108, 0.1522, 0.4054]]}}, "values": {"volume_Å3_per_atom": 9.98, "density_g_per_cm3": 5.05, "formation_energy_eV_per_atom": -1.098, "band_gap_eV": 3.7, "least_direct_gap_eV": 3.87, "magnetic_order": "none"}, "notes_on_the_results": {"notes": ["Relaxed ZnSiN₂: space group Pna2_1, 16 atoms in the primitive cell, 9.98 Å³ per atom, 5.05 g/cm³", "Neighbours: Zn has 4 N (1 at 2.00, 2 at 2.01 and 1 at 2.02 Å) [ZnN₄ tetrahedron, angles 105 to 116°]. Si has 4 N (1 at 1.73 and 3 at 1.74 Å) [SiN₄ tetrahedron]. N1 has 2 Si at 1.73 and 1.74 Å (122° apart) and 2 Zn at 2.00 and 2.01 Å. N2 has 2 Si at 1.74 Å (120° apart) and 2 Zn at 2.01 and 2.02 Å. The shortest Zn–Si distance is 2.98 Å, Si–Si 3.02 Å and Zn–Zn 3.02 Å.", "Formation energy: −1.098 eV per atom, from hcp Zn (space group P6_3/mmc), Si (space group Fd-3m) and N₂ molecules.", "Magnetism: no moments survive from a start with parallel spins.", "Band gap (LDA): 3.70 eV, indirect, from the zone-boundary point k = (0, 0.5, 0.5) to Γ. The least direct gap is 3.87 eV, at Γ. Here k is in the reciprocal axes of the conventional cell."]}, "run_times": {"this_calculation": ["LDA single point, 2 runs (16 atoms): 10 s (72 k-points, spin-polarised) and 11 s (240 k-points) on 4 vCPUs (AMD EPYC).", "LDA relaxation (16 atoms, 72 k-points, 6 steps): 13 s on 4 vCPUs (AMD EPYC).", "LDA single point with band energies, 3 runs (16 atoms, 72 k-points): from 12 s (bands at 39 k-points) to 19 s (bands at 93 k-points) on 4 vCPUs (AMD EPYC), summing to 43 s.", "Together these used 5.1 vCPU-minutes."]}}